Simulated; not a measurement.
{"series": "Permittivity and gap: Ruddlesden–Popper Sr₃Ti₂O₇ with n times 1 K for Sr and 1 Ta for Ti, in the lowest arrangement found, stress-free", "what_changes": "the share", "about": "These values are gathered from the members' own records, and the series may have further members that aren't given here. A pair of members is compared in the methods that have both. The methods disagree on it if two put it in opposite orders, each by more than any stated margin, and it's otherwise too close to tell if one is within that margin. Signs are counted likewise. A percentage is null where the mean size is within the margin. Agreement between methods doesn't show that they're right.", "quantities": [{"quantity": "1000 over the mean static permittivity", "methods_and_checks": [{"for": ["n = 0"], "about": "DFT in VASP at 0 K, in small ordered cells, from structures that the learned potential PET-MAD proposed. Each functional has its own relaxations. A ferroelectric cell's permittivity is that of one frozen domain. So a dopant or strain that makes it more polar can lower it here, and yet raise it at room temperature, by bringing the Curie point nearer. No such permittivity has a check against measurements. Of the checks against measurements that bear on such cells, r²SCAN+rVV10 passed 2 and missed 2, as the members' records say."}, {"for": ["n = 1 in 2 formula units, Sr₅KTi₃TaO₁₄", "n = 2 in 2 formula units, Sr₄K₂Ti₂Ta₂O₁₄"], "about": "DFT in VASP at 0 K, in small ordered cells, from structures that the learned potential PET-MAD proposed. Each functional has its own relaxations. A ferroelectric cell's permittivity is that of one frozen domain. So a dopant or strain that makes it more polar can lower it here, and yet raise it at room temperature, by bringing the Curie point nearer. No such permittivity has a check against measurements. Of the checks against measurements that bear on such cells, r²SCAN+rVV10 passed 2 and missed 3, as the members' records say. It missed the check of changes with doping and alloying. A doped cell is one arrangement in one shape of cell, either of which can decide the sign of a change."}], "members": [{"member": "n = 0", "r²SCAN+rVV10": 9.9, "PBEsol": 7.2, "LDA": 11.2}, {"member": "n = 1 in 2 formula units, Sr₅KTi₃TaO₁₄", "note": "As the cell repeats, its added K and Ta atoms form endless rows of sites under 4 Å apart. By formal charges, its ions' shifts give a polarisation in µC/cm² of 3.2 in r²SCAN+rVV10, 3.5 in PBEsol and 3.3 in the LDA. Its own record lists a doubt.", "r²SCAN+rVV10": 11.2, "PBEsol": 6.5, "LDA": 11.4}, {"member": "n = 2 in 2 formula units, Sr₄K₂Ti₂Ta₂O₁₄", "note": "As the cell repeats, its added K and Ta atoms form endless sheets of sites under 4 Å apart. By formal charges, its ions' shifts give a polarisation in µC/cm² of 11.4 in r²SCAN+rVV10, 12 in PBEsol and 11.6 in the LDA. Its own record lists a doubt.", "r²SCAN+rVV10": 16.7, "PBEsol": 9.1, "LDA": 14.6}], "agreement": {"margin": 0.3, "all methods": {"on_each_member's_sign": {"agree": 3, "disagree": 0}, "on_each_pair's_order": {"agree": 2, "disagree": 1}}, "PBEsol against r²SCAN+rVV10": {"on_each_member's_sign": {"agree": 3, "disagree": 0}, "on_each_pair's_order": {"agree": 2, "disagree": 1}, "mean_difference": -5.0, "mean_absolute_difference_as_percent_of_the_mean_size": 39.7, "mean_absolute_difference_in_changes_between_members_as_percent_of_their_mean_size": 72.1}, "LDA against r²SCAN+rVV10": {"on_each_member's_sign": {"agree": 3, "disagree": 0}, "on_each_pair's_order": {"agree": 2, "disagree": 0, "too_close_to_tell": 1}, "mean_difference": -0.2, "mean_absolute_difference_as_percent_of_the_mean_size": 9.5, "mean_absolute_difference_in_changes_between_members_as_percent_of_their_mean_size": 50.0}}}, {"quantity": "the permittivity between fields of ±1 MV/cm along the most polarisable axis", "methods_and_checks": [{"for": ["n = 0"], "about": "DFT in VASP at 0 K, in small ordered cells, from structures that the learned potential PET-MAD proposed. Each functional has its own relaxations. Of the checks against measurements that bear on such cells, r²SCAN+rVV10 passed none and missed 1, as the members' records say."}, {"for": ["n = 1 in 2 formula units, Sr₅KTi₃TaO₁₄", "n = 2 in 2 formula units, Sr₄K₂Ti₂Ta₂O₁₄"], "about": "DFT in VASP at 0 K, in small ordered cells, from structures that the learned potential PET-MAD proposed. Each functional has its own relaxations. Of the checks against measurements that bear on such cells, r²SCAN+rVV10 passed none and missed 1, as the members' records say. A doped cell is one arrangement in one shape of cell, either of which can decide the sign of a change."}], "members": [{"member": "n = 0", "r²SCAN+rVV10": 113.0, "PBEsol": 136.0, "LDA": 106.0}, {"member": "n = 1 in 2 formula units, Sr₅KTi₃TaO₁₄", "note": "As the cell repeats, its added K and Ta atoms form endless rows of sites under 4 Å apart. Its own record lists a doubt.", "r²SCAN+rVV10": 100.0, "PBEsol": 131.0, "LDA": 104.0}, {"member": "n = 2 in 2 formula units, Sr₄K₂Ti₂Ta₂O₁₄", "note": "As the cell repeats, its added K and Ta atoms form endless sheets of sites under 4 Å apart. Its own record lists a doubt.", "r²SCAN+rVV10": 75.1, "PBEsol": 104.0, "LDA": 81.4}], "agreement": {"margin": 3.2, "all methods": {"on_each_member's_sign": {"agree": 3, "disagree": 0}, "on_each_pair's_order": {"agree": 2, "disagree": 0, "too_close_to_tell": 1}}, "PBEsol against r²SCAN+rVV10": {"on_each_member's_sign": {"agree": 3, "disagree": 0}, "on_each_pair's_order": {"agree": 3, "disagree": 0}, "mean_difference": 27.6, "mean_absolute_difference_as_percent_of_the_mean_size": 28.8, "mean_absolute_difference_in_changes_between_members_as_percent_of_their_mean_size": 21.1}, "LDA against r²SCAN+rVV10": {"on_each_member's_sign": {"agree": 3, "disagree": 0}, "on_each_pair's_order": {"agree": 2, "disagree": 0, "too_close_to_tell": 1}, "mean_difference": 1.1, "mean_absolute_difference_as_percent_of_the_mean_size": 6.0, "mean_absolute_difference_in_changes_between_members_as_percent_of_their_mean_size": 35.1}}}, {"quantity": "the gap, in eV", "methods_and_checks": [{"for": ["n = 0"], "about": "DFT in VASP at 0 K, in small ordered cells, from structures that the learned potential PET-MAD proposed. Each functional has its own relaxations, but for the hybrids and any G₀W₀, which are on the r²SCAN+rVV10 structures. Of the checks against measurements that bear on such cells, HSE06 passed 1 and missed none, as the members' records say."}, {"for": ["n = 1 in 2 formula units, Sr₅KTi₃TaO₁₄", "n = 2 in 2 formula units, Sr₄K₂Ti₂Ta₂O₁₄"], "about": "DFT in VASP at 0 K, in small ordered cells, from structures that the learned potential PET-MAD proposed. Each functional has its own relaxations, but for the hybrids and any G₀W₀, which are on the r²SCAN+rVV10 structures. Of the checks against measurements that bear on such cells, HSE06 passed 1 and missed none, as the members' records say. A doped cell is one arrangement in one shape of cell, either of which can decide the sign of a change."}], "members": [{"member": "n = 0", "r²SCAN+rVV10": 2.35, "PBEsol": 1.92, "LDA": 1.91, "HSE06": 3.47, "dielectric-dependent hybrid": 3.61}, {"member": "n = 1 in 2 formula units, Sr₅KTi₃TaO₁₄", "note": "As the cell repeats, its added K and Ta atoms form endless rows of sites under 4 Å apart. Its own record lists a doubt.", "r²SCAN+rVV10": 2.39, "PBEsol": 1.95, "LDA": 1.99, "HSE06": 3.49, "dielectric-dependent hybrid": 3.74}, {"member": "n = 2 in 2 formula units, Sr₄K₂Ti₂Ta₂O₁₄", "note": "As the cell repeats, its added K and Ta atoms form endless sheets of sites under 4 Å apart. Its own record lists a doubt.", "r²SCAN+rVV10": 2.57, "PBEsol": 2.18, "LDA": 2.21, "HSE06": 3.68, "dielectric-dependent hybrid": 4.06}], "agreement": {"margin": 0.02, "all methods": {"on_each_member's_sign": {"agree": 3, "disagree": 0}, "on_each_pair's_order": {"agree": 2, "disagree": 0, "too_close_to_tell": 1}}, "PBEsol against r²SCAN+rVV10": {"on_each_member's_sign": {"agree": 3, "disagree": 0}, "on_each_pair's_order": {"agree": 3, "disagree": 0}, "mean_difference": -0.42, "mean_absolute_difference_as_percent_of_the_mean_size": 17.2, "mean_absolute_difference_in_changes_between_members_as_percent_of_their_mean_size": 22.7}, "LDA against r²SCAN+rVV10": {"on_each_member's_sign": {"agree": 3, "disagree": 0}, "on_each_pair's_order": {"agree": 3, "disagree": 0}, "mean_difference": -0.4, "mean_absolute_difference_as_percent_of_the_mean_size": 16.4, "mean_absolute_difference_in_changes_between_members_as_percent_of_their_mean_size": 36.4}, "HSE06 against r²SCAN+rVV10": {"on_each_member's_sign": {"agree": 3, "disagree": 0}, "on_each_pair's_order": {"agree": 2, "disagree": 0, "too_close_to_tell": 1}, "mean_difference": 1.11, "mean_absolute_difference_as_percent_of_the_mean_size": 45.6, "mean_absolute_difference_in_changes_between_members_as_percent_of_their_mean_size": 9.1}, "dielectric-dependent hybrid against r²SCAN+rVV10": {"on_each_member's_sign": {"agree": 3, "disagree": 0}, "on_each_pair's_order": {"agree": 3, "disagree": 0}, "mean_difference": 1.37, "mean_absolute_difference_as_percent_of_the_mean_size": 56.1, "mean_absolute_difference_in_changes_between_members_as_percent_of_their_mean_size": 104.5}}}]}